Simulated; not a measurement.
{"formula": "NaAgZr2F11", "space_group": "P-1", "property": "electric field gradients and quadrupole couplings", "method": {"name": "r²SCAN", "program": "dft", "known_error": "In our tests on 74 crystals, none a known magnet or with a U, 83 quadrupole couplings lay typically 10% from the measured ones, but small ones can be far off, and in four salts with nearly degenerate d orbitals Fe's Mössbauer splittings were mostly 1.6 to 3 times too large."}, "notes": ["The gradients are for atoms at rest. Vzz is the tensor's principal value of largest size. A coupling is the size of eQVzz/h, for the isotope's tabulated quadrupole moment Q (Stone, IAEA, INDC(NDS)-0833, 2021). A site's number counts its element's sites in the structure's order.", "The gradients are those of the magnetic state, whose order, uneven filling of the orbitals or slight distortion can give a site a gradient or an asymmetry that the structure's symmetry forbids. Where it makes a site's atoms differ, the largest is given. An NQR line leaves out the hyperfine field of that order, which would split it.", "The remaining notes are on the crystal's structure and ground state.", "r²SCAN can choose the wrong magnetic order, or give one to a crystal that really has none."], "caution": "The crystal's structure or ground state is in some doubt; see the notes after the results.", "structure": {"cell": {"a": 5.563, "b": 5.894, "c": 7.83, "alpha": 111.41, "beta": 95.78, "gamma": 105.88}, "sites": [["Na", "1a", 0, 0, 0], ["Ag", "1g", 0, 0.5, 0.5], ["Zr", "2i", 0.4906, 0.2631, 0.7695], ["F", "1f", 0.5, 0, 0.5], ["F", "2i", 0.2236, 0.9351, 0.7385], ["F", "2i", 0.2744, 0.5089, 0.3413], ["F", "2i", 0.2248, 0.8069, 0.1163], ["F", "2i", 0.2029, 0.3566, 0.6615], ["F", "2i", 0.3568, 0.3395, 0.0265]], "relaxed_in": "r²SCAN", "starting_structure": "a measured one from the Crystallography Open Database"}, "values": {"sites": {"Na": {"Vzz_1e21_V_per_m2": 1.27, "asymmetry": 0.52, "Vzz_axis": "at 88° to its shortest bond (to F)", "isotope": "23Na", "quadrupole_coupling_size_MHz": 3.2, "highest_NQR_line_MHz": 1.67}, "Ag": {"Vzz_1e21_V_per_m2": -22.6, "asymmetry": 0.56}, "Zr": {"Vzz_1e21_V_per_m2": 8.09, "asymmetry": 0.37, "isotope": "91Zr", "quadrupole_coupling_size_MHz": 34.4, "highest_NQR_line_MHz": 10.1}, "F1": {"Vzz_1e21_V_per_m2": 9.18, "asymmetry": 0.5}, "F2": {"Vzz_1e21_V_per_m2": 5.41, "asymmetry": 0.1}, "F3": {"Vzz_1e21_V_per_m2": 12.1, "asymmetry": 0.22}, "F4": {"Vzz_1e21_V_per_m2": 2.66, "asymmetry": 0.16}, "F5": {"Vzz_1e21_V_per_m2": 9.29, "asymmetry": 0.12}, "F6": {"Vzz_1e21_V_per_m2": 4.88, "asymmetry": 0.26}}}, "ground_state": {"method": "r²SCAN", "program": "dft", "energy_above_hull_meV_per_atom": 26, "magnetic_order": "ferromagnetic", "kind_of_order_is_decided_in_this_method": false}, "notes_on_the_results": {"notes": ["The remaining notes are on the crystal's structure and ground state.", "The crystal's relaxation moved far from the starting structure.", "The magnetic order is undecided, since the lowest states are too close to rank with confidence.", "Without a U, the gap in r²SCAN of a compound with moments on an open d shell can be several times too narrow."]}, "run_times": {"this_property": ["r²SCAN single point with electric field gradients (15 atoms, 192 k-points, spin-polarised): 28 s on 16 vCPUs (AMD EPYC)."]}}